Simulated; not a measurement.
{"formula": "RhSnS", "space_group": "P2_1/c", "property": "point defect", "of": {"defect": "O on S's site"}, "method": {"name": "r²SCAN supercell at one k-point, searched from several starting structures in PBEsol, corrected for its size, and set against HSE06's band edges", "program": "VASP 6.6.1, with our DFT code for the band edges and the permittivity, and pydefect 0.10.1 for the correction", "known_error": "This sort of defect wasn't checked systematically, but donors' levels deeper than 0.1 eV were 0.4 eV from measured ones on average, and anion vacancies' 0.6 eV; formation energies were 0.5 eV off for Schottky and Frenkel pairs, nearly all in halides, and a like calculation of neutral oxygen vacancies was 0.8 eV off."}, "notes": ["Charges from +2 to −2 were calculated, in a supercell of 72 atoms whose images lie 11.7 Å apart. There, at one mean-value k-point, away from Γ, VASP relaxed 18 defect structures with PBEsol, and then, with r²SCAN, the best at each charge that the defect held. A relaxation stops, often at its first step in the second functional, once it is predicted to gain under 4 meV more in the first or 8 meV in the second, and that gain is counted. One that runs out of steps may have up to 50 meV left. The size correction (after Kumagai and Oba) uses a static permittivity of 30 to 41 by axis.", "O₂ is taken as no richer than at 1000 K and 1 bar, and all else is at 0 K."], "caution": "Some of these results are doubtful; see the notes after them.", "values": {"host_band_gap_eV": 0.55, "stable_charges": [0], "transition_levels": [], "formation_energy_with_fermi_level_at_valence_band_top_eV": {"0": 2.06, "-2": 3.28}, "formation_energy_with_fermi_level_in_mid_gap_eV": 2.06, "growth_for_these_energies": {"favours_the_defect": "most", "chemical_potentials_from_elements_at_0_K_eV": {"O": -2.47, "S": -0.85}, "in_equilibrium_with": ["solid Rh₃S₄ from the Materials Project", "solid RhSn (structure by analogy)", "solid SnO₂ from the Materials Project"]}}, "structure": {"cell": {"a": 6.234, "b": 6.208, "c": 6.264, "beta": 111.93}, "sites": [["Rh", "4e", 0.2024, 0.0128, 0.1945], ["Sn", "4e", 0.3516, 0.6319, 0.1272], ["S", "4e", 0.1499, 0.1313, 0.8186]], "relaxed_in": "r²SCAN", "starting_structure": "a calculated one from the Alexandria database"}, "ground_state": {"method": "r²SCAN", "program": "our DFT code", "energy_above_hull_meV_per_atom": 0, "magnetic_order": "none"}, "notes_on_the_results": {"notes": ["Aligned by the mean electrostatic potential, HSE06's valence-band top lies 0.22 eV below r²SCAN's, and its conduction-band bottom 0.07 eV above r²SCAN's, whose gap is 0.26 eV with the supercell's settings. These values leave out spin–orbit coupling, which hardly changes the ground state's gap. Unless it is said below, a deep level stays put while those edges move, so its depth changes by that edge's shift.", "The defect is neutral at every Fermi level, with no level in the gap. No negative state was found to be stable in the gap (though −1 misses by under 0.01 eV).", "At a charge of 0, it has 1 Sn at 2.18 Å and 3 Rh at 2.19 to 2.63 Å, where S had 3 Rh at 2.34 to 2.41 Å and 1 Sn at 2.61 Å.", "These numbers aren't settled, and are only for information. With the Fermi level at the valence-band top, the formation energy came out at 2.62 eV at a charge of −1.", "With the Fermi level at the valence-band top, the formation energy is 4.67 eV at a charge of +2 and 4.40 eV at +1. By these runs those charges are never stable, and in a larger cell the defect may not keep them.", "At a charge of −2, where it isn't stable, the last carriers may be the band's own, which only so small a cell holds near the defect. An electron that might trap itself beside it wasn't sought. Only the nearest neighbours are listed, so longer bonds may be left out.", "The remaining notes are on the crystal's structure and ground state.", "In r²SCAN, a gap as narrow as this crystal's is often half the real one, or less."]}, "run_times": {"this_property": ["Our DFT code, r²SCAN single point (12 atoms, 40 k-points): 14 s on 4 vCPUs (Intel Xeon Platinum 8175M).", "Our DFT code, HSE06 single point with band energies, 2 runs (12 atoms, 72 k-points): 3.5 min (bands at 5 k-points) and 3.7 min (bands at 7 k-points) on 16 vCPUs.", "Our DFT code, HSE06 single point (12 atoms, 72 k-points): 1.9 min on 16 vCPUs (AMD EPYC).", "Our DFT code, r²SCAN single point with band energies (12 atoms, 90 k-points, bands at 4 k-points): 6 s on 16 vCPUs (AMD EPYC).", "Our DFT code, r²SCAN DFPT Γ-point phonons, permittivity and Born charges with their ground state (12 atoms, 180 k-points, 8×8×8 k-mesh for the density and further k-points of its own for the field's response): 4.0 min on 16 vCPUs (AMD EPYC).", "pydefect, finite-size charge corrections, 18 runs: 2 to 4 s each on 4 vCPUs, summing to 45 s.", "Its runs, timed or not, include those on the perfect crystal, and any on an element, but not those behind its hull of competing phases."]}}